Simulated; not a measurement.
{"formula": "Ba3Ca2Ag2", "space_group": "C2/m", "property": "Bader charges", "method": {"name": "r²SCAN, with Bader's analysis of the density", "program": "our DFT code", "known_error": "In our tests on over 100 crystals, our DFT code's and VASP's mean charges of an element differed by 0.01 e in the median, and by about 0.3 e at most, in perchlorates, where our DFT code's match a calculation with all the electrons."}, "notes": ["Sites are numbered by element in the order of the structure's list, and are given only where an element's atoms differ by 0.05 e or more.", "A Bader charge is not an oxidation state: in a salt it's usually smaller, and in an alloy it also counts how the atoms share the space.", "Our own script averages the atoms' charges, and gives any maximum of the density on a bond between two like atoms of a non-metal or metalloid to those atoms.", "Electrons between the atoms, as in an electride, count as an atom's unless the density has a maximum there."], "caution": "The crystal's structure or ground state is in some doubt; see the notes after the results.", "structure": {"cell": {"a": 14.723, "b": 4.347, "c": 9.966, "beta": 113.91}, "sites": [["Ba", "2a", 0, 0, 0], ["Ba", "4i", 0.1165, 0, 0.4352], ["Ca", "4i", 0.324, 0, 0.1704], ["Ag", "4i", 0.3132, 0, 0.7911]], "relaxed_in": "r²SCAN", "starting_structure": "a calculated one from the Alexandria database"}, "values": {"mean_charges_e": {"Ba": 0.83, "Ca": 0.76, "Ag": -2.0}, "charges_of_unlike_sites_e": {"Ba1": 0.91, "Ba2": 0.79}, "mean_basin_volumes_Å3": {"Ba": 40.1, "Ca": 32.0, "Ag": 53.6}}, "ground_state": {"method": "r²SCAN", "program": "our DFT code", "energy_above_hull_meV_per_atom": 36, "magnetic_order": "ferromagnetic", "kind_of_order_is_decided_in_this_method": false}, "notes_on_the_results": {"notes": ["The remaining notes are on the crystal's structure and ground state.", "The magnetic order is undecided, since no order with opposed spins was tried. DFT often gives a metal weak moments that the real one lacks, so this one's may not be real."]}, "run_times": {"this_property": ["Our DFT code, r²SCAN single point with Bader charges, 2 runs (7 atoms, 375 k-points, spin-polarised): 2.5 to 9.5 min each on 16 vCPUs (AMD EPYC)."]}}